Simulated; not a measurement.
{"formula": "Sc3IrSi3", "space_group": "C2/m", "property": "optical response and colour of a metal", "method": {"name": "r²SCAN", "program": "dft", "known_error": "In our tests on 21 metals, its reflectance near 633 nm missed the measured one by 4 percentage points in the median, but by 19 to 28 in copper, TiN and AuAl₂, and in an earlier test by 38 in VN."}, "notes": ["The spectrum is that of independent particles, without local fields or spin–orbit coupling. The free electrons' damping isn't calculated, but taken as 0.1 eV. The transitions between bands are smeared by 0.1 eV, and their lifetimes, which would smooth peaks and dips, are left out.", "A reflectance is a flat surface's at normal incidence, and the colour is that of its mirror reflection in daylight. They and ε are means over polarisations. The film is free-standing and has that mean ε, and the sunlight is AM1.5G. The sphere is far smaller than the wavelength, and a value for a range is a mean over photon energy. The dip is the lowest clear local minimum from 390 to 750 nm, and its place is only rough.", "The lowest plasmon is taken as the first energy at which ε₁ rises through zero with an ε₂ under 2, or under 5 if that zero is sharp. The strongest peak of energy loss can lie far higher. Over 8 eV ε₁ often grazes zero, so the plasmon can be many eV wide, and another zero could have counted. Its energy hasn't been tested against measurement."], "caution": "The crystal's structure or ground state is in some doubt; see the notes after the results.", "values": {"unscreened_plasma_energy_of_free_electrons_eV": 2.41, "least_unscreened_plasma_energy_over_polarisations_eV": 2.29, "polarisation_of_plasmon_and_onset": "in the direction in which the crystal conducts best", "lowest_plasmon_eV": 17.57, "interband_onset_eV": null, "reflectance_percent": {"450 nm": 45, "550 nm": 42, "633 nm": 43, "650 nm": 43}, "permittivity_at_633_nm": {"ε1": 6.6, "ε2": 14}, "dip_in_reflectance": {"wavelength_nm": 560, "reflectance_percent": 41}, "interband_ε2": {"0.5 eV": 62, "0.75 eV": 42, "1 eV": 25, "1.25 eV": 19, "1.5 eV": 14, "2 eV": 14, "3 eV": 15, "5 eV": 10}, "colour_CIELAB": {"L*": 71, "a*": 1, "b*": -3, "C*": 4}, "sunlight_absorbed_by_an_opaque_piece_percent": 51, "daylight_through_a_10_nm_film_percent": 31, "width_of_hyperbolic_range_eV": 0.0, "absorption_of_a_small_sphere_in_water_um2_per_um3": {"400 to 700 nm": 13, "700 to 1350 nm": 7.2}, "mean_interband_ε2_from_800_to_2500_nm": 30}, "structure": {"cell": {"a": 10.038, "b": 4.038, "c": 12.824, "beta": 110.59}, "sites": [["Sc", "4i", 0.0187, 0, 0.3735], ["Sc", "4i", 0.1011, 0, 0.9213], ["Sc", "4i", 0.239, 0, 0.2258], ["Ir", "4i", 0.2549, 0, 0.5883], ["Si", "4i", 0.373, 0, 0.4531], ["Si", "4i", 0.3827, 0, 0.9257], ["Si", "4i", 0.4614, 0, 0.7644]], "relaxed_in": "r²SCAN", "starting_structure": "a calculated one from the Alexandria database"}, "ground_state": {"method": "r²SCAN", "program": "dft", "energy_above_hull_meV_per_atom": 37, "magnetic_order": "none"}, "notes_on_the_results": {"notes": ["The free electrons' plasma energy is 2.41 eV (2.6 at 26° from c, 2.3 along b and 2.3 at 47° from a). The plasmon is given for light polarised in the direction in which the crystal conducts best. That polarisation's ε₁ first rises through zero at 0.31 eV, but with an ε₂ of 81 that is too damped to count as a plasmon. The lowest zero that is sharp, or has little loss, is the plasmon at 17.57 eV.", "For light polarised in the direction in which the crystal conducts best, the ε₂ of the transitions between bands is already over 1 at 0.3 eV, the lowest energy that is looked at, so no onset is given. A clear window, in which it stays under 1 just above the plasmon, is looked for only where the plasmon lies under 5 eV.", "The absorption of a small sphere of it in water has no strong, clear peak between 0.5 and 5 eV, but rises to 45 μm² per μm³ by 5 eV. The sphere's plasmon needs ε₁ near −3.5 and a small ε₂.", "From 0.43 eV to 1.48 eV, ε₁ is negative for one polarisation and positive for another, and that is the widest of several such stretches. But to count as hyperbolic it has to be larger in size than ε₂ in both, and no such range is 0.05 eV wide. Within that stretch it comes nearest at 0.92 eV, where ε is −13 + 30i nearly perpendicular to the bc plane and 9.2 + 26i along b.", "The remaining notes are on the crystal's structure and ground state.", "The crystal lies 37 meV per atom above another structure of this formula, one from the Materials Project in space group Pnma."]}, "run_times": {"this_property": ["r²SCAN single point with independent-particle optics (14 atoms, 288 k-points, 144-point k-mesh for the optics, 175 bands, k·p interpolation between the k-points): 56 s on 16 vCPUs (AMD EPYC)."]}}